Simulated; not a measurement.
{"formula": "Cs8Au3Br4F", "space_group": "R-3m", "property": "orbital make-up of the electronic states", "method": {"name": "r²SCAN+rVV10, with Löwdin's projections of the states", "program": "our DFT code", "known_error": "In our tests on 61 crystals, our DFT code and VASP agreed within 0.05 eV on a centre and 1 point on a share nine times in ten, but another choice of orbitals often changes a share by 10 to 60% of itself, and typically moves a centre by 0.1 eV, or by 0.3 for an early metal's d and 0.7 for a metal's p."}, "notes": ["Our DFT code projects the states on free atoms' orbitals, made orthogonal by Löwdin's method, and our own script averages over energy, so counts and shares are approximate.", "A shell's centre is the mean energy of the middle 80% of its filled states, over all its element's atoms, and its marks are the means around their 10% and 90% points. Its count includes its share of the bonds, so a formally empty shell has one too.", "What a shell has below the lowest energy that is counted, as in the 2s bands of N, O and F, is left out, so its count can be short.", "Energies are from the valence-band top, and states are counted down to −12 eV, or −17 for Cs 5p. A shell may have gaps between its marks, so its centre is a mean and needn't be a level. Weight in a distant band can pull a mark far out, and the centre too.", "The shares of the highest filled and the lowest empty state are means over any states that are degenerate with them. Those within 0.3 eV can differ, since a flatter band nearby can outweigh that state.", "The empty d shell of Cs isn't projected on, so the other atoms' shares take in part of that weight.", "These states are calculated without spin–orbit coupling, which would split Au 5d, Br 4p and Cs 5p.", "The remaining notes are on the crystal's structure and ground state.", "In our tests on compounds of Rh, Ir, Pd, Pt or Au with oxygen or a halogen, the gap in r²SCAN+rVV10 was typically 30 to 50% narrower than HSE06's, which may itself be too wide."], "caution": "Some of these results are doubtful; see the notes after them.", "structure": {"cell": {"a": 9.94, "c": 24.48}, "sites": [["Cs", "6c", 0, 0, 0.2494], ["Cs", "18h", 0.1542, 0.8458, 0.5765], ["Au", "9d", 0.5, 0, 0.5], ["Br", "3a", 0, 0, 0], ["Br", "9e", 0.5, 0, 0], ["F", "3b", 0, 0, 0.5]], "relaxed_in": "r²SCAN+rVV10", "starting_structure": "a calculated one from the Alexandria database"}, "values": {"filled_shells": {"Cs 5p": {"electrons_per_atom": 6.0, "centre_eV": -7.33, "lower_mark_eV": -7.6, "upper_mark_eV": -7.2}, "Au 5d": {"electrons_per_atom": 10.0, "centre_eV": -1.2, "lower_mark_eV": -1.4, "upper_mark_eV": -1.1}, "Br 4p": {"electrons_per_atom": 5.8, "centre_eV": -1.31, "lower_mark_eV": -1.6, "upper_mark_eV": -0.8}, "F 2p": {"electrons_per_atom": 5.8, "centre_eV": -1.71, "lower_mark_eV": -1.8, "upper_mark_eV": -1.6}}, "shares_within_0.3_eV_of_the_valence_band_top_percent": {"Br 4p": 7, "the rest": 92}, "shares_within_0.3_eV_of_the_conduction_band_bottom_percent": {"Br 4p": 2, "the rest": 98}, "shares_of_the_highest_filled_state_percent": {"Br 4p": 7, "the rest": 93}, "shares_of_the_lowest_empty_state_percent": {"the rest": 100}}, "ground_state": {"method": "r²SCAN+rVV10", "program": "our DFT code", "energy_above_hull_meV_per_atom": 97, "magnetic_order": "none"}, "notes_on_the_results": {"notes": ["The highest energy at which Cs 5p holds most of the states is −7.13 eV, and the next band begins 5.30 eV above that.", "The rest of the states lies in shells that aren't named, such as most elements' outer s, or in no orbital, as between the atoms. At the valence-band top and conduction-band bottom it is so large that the named shells are a poor description. Most metals' empty p shells aren't projected on, so their neighbours' counts and shares take in part of that weight.", "The remaining notes are on the crystal's structure and ground state.", "The crystal's relaxation began in space group C2/m with 16 atoms in the primitive cell, and ended within 0.03 Å of the higher symmetry of space group R-3m."]}, "run_times": {"this_property": ["Our DFT code, r²SCAN+rVV10 single point with density of states (16 atoms, 4×4×4 k-mesh, 8×8×8 k-mesh for the density of states): 3.0 min on 16 vCPUs (Intel Xeon)."]}}